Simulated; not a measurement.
{"formula": "CaLaV2O6", "space_group": "Pm", "property": "Bader charges", "method": {"name": "r²SCAN+U (U = 1 eV on V), with Bader's analysis of the density", "program": "our DFT code", "known_error": "In our tests on over 100 crystals, our DFT code's and VASP's mean charges of an element differed by 0.01 e in the median, and by about 0.3 e at most, in perchlorates, where our DFT code's match a calculation with all the electrons."}, "notes": ["Sites are numbered by element in the order of the structure's list, and are given only where an element's atoms differ by 0.05 e or more.", "A Bader charge is not an oxidation state: in a salt it's usually smaller, and in an alloy it also counts how the atoms share the space.", "Our own script averages the atoms' charges, and gives any maximum of the density on a bond between two like atoms of a non-metal or metalloid to those atoms.", "The remaining notes are on the crystal's structure and ground state.", "In our tests on oxides, the gap in r²SCAN with a U missed measured ones by 0.5 eV on average, and was about as often too wide as too narrow.", "r²SCAN+U can choose the wrong magnetic order, or give one to a crystal that really has none.", "With a U, an order of the d orbitals can distort a crystal far more than it really does."], "structure": {"cell": {"a": 5.438, "b": 7.734, "c": 5.446, "beta": 90.43}, "sites": [["Ca", "1a", 0, 0, 0], ["Ca", "1b", 0.498, 0.5, 0.5732], ["La", "1a", 0.4873, 0, 0.5085], ["La", "1b", 0.9886, 0.5, 0.0593], ["V", "2c", 0.4921, 0.2495, 0.035], ["V", "2c", 0.9913, 0.2503, 0.5349], ["O", "1a", 0.5691, 0, 0.0466], ["O", "1a", 0.9292, 0, 0.5543], ["O", "1b", 0.0637, 0.5, 0.5223], ["O", "1b", 0.4251, 0.5, 0.0178], ["O", "2c", 0.2042, 0.2101, 0.2514], ["O", "2c", 0.2816, 0.2179, 0.7659], ["O", "2c", 0.6928, 0.2865, 0.3103], ["O", "2c", 0.7715, 0.2851, 0.8138]], "relaxed_in": "r²SCAN+U (U = 1 eV on V)", "starting_structure": "a guess, made by putting other elements into another crystal's structure, and relaxing or resizing it with learned potentials"}, "values": {"mean_charges_e": {"Ca": 1.61, "La": 2.15, "V": 2.07, "O": -1.32}, "charges_of_unlike_sites_e": {"V1": 2.16, "V2": 1.99, "O1": -1.32, "O2": -1.34, "O3": -1.35, "O4": -1.31, "O5": -1.33, "O6": -1.3, "O7": -1.3, "O8": -1.32}, "mean_basin_volumes_Å3": {"Ca": 11.5, "La": 17.0, "V": 7.1, "O": 12.0}}, "ground_state": {"method": "r²SCAN+U", "program": "our DFT code", "energy_above_hull_meV_per_atom": 0, "magnetic_order": "antiferromagnetic"}, "notes_on_the_results": {"notes": ["The remaining notes are on the crystal's structure and ground state.", "The crystal's structure is within 0.1 Å of space group Pmn2_1.", "The crystal's relaxation began in space group Pmn2_1 with 20 atoms in the primitive cell, and didn't keep that symmetry."]}, "run_times": {"this_property": ["Our DFT code, r²SCAN+U single point with Bader charges (40 atoms, 90 k-points, spin-polarised): 3.9 min on 16 vCPUs (AMD EPYC)."]}}